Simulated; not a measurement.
{"what": "The least recoil energy that knocks H off a surface, as in sputtering and in the ion step of plasma atomic layer etching", "surface": "Si(110), with one H on each top Si atom, then modified (added HF: 2 in the cell, or 1.6 per nm²)", "kick": "It's given to the H atom, along the outward normal.", "series": "Other records change the material, its ending, the modifier, its coverage, the kicked atoms or the angle.", "method": "Born–Oppenheimer molecular dynamics in plane-wave PAW DFT, with r²SCAN in VASP, a cutoff of 400 eV and no dipole correction. It has a shifted 2×2 mesh, Gaussian smearing of 0.08 eV, whose free energy it follows, and the PAW files F, H and Si.", "search": "The kicked atoms are given one common velocity, and the rest start still, at 0 K. Velocity Verlet moves them on VASP's forces, with no thermostat and a time step that keeps each move under about 0.1 Å. As bonds stretch, the electrons are solved again from spin-polarised starts, and a lower state is taken. A trial near the threshold then goes back to about where that state became the lower. The energy that it still gains is added to the outward motion of the kicked atoms and their ligands. A trial ends once the leading atom has turned back, or has come clear, with whatever it carries, by 2.5 Å more than the covalent radii's sum and at least 4 Å, or by 0.8 Å less once it's over the whole slab and pulled by under 0.2 eV/Å. One that does neither in 1.6 ps or 700 steps, or that nears the slab's next image, counts as not leaving. One that is clear counts as leaving if it has energy to spare. That is its kinetic energy along the normal, less the binding that remains and the numerical drift of the total energy, of which a hot molecule, or one with atoms that weren't kicked, is charged only its rise's share. The binding comes from the slab and the fragment calculated apart, each neutral and as it stands. Kicks are tried until one that takes it off and one that doesn't lie within 6%. That assumes that a stronger kick never does less, which can fail where the atom runs into others or can take them with it. Where that seemed likely, a weaker kick was tried too.", "limits": "This is one site and one direction, and counts only the first flight. What leaves is taken to be neutral, and the electrons stay in their lowest state that was found. Their total spin is free to change, which a real flight may be too quick for, and would then cost more. There are no vibrations, which would spread the threshold, and no spin–orbit coupling, which would lower it for a heavy open-shell atom. It isn't the ion energy at which sputtering begins, since an ion passes on only part of its energy, and that has to be turned outwards.", "check_against_measurements": "Three thresholds in r²SCAN were checked against electron-beam damage. A threshold's largest part is the energy to free an atom, which was checked by 24 elements' cohesive energies, without zero-point or spin–orbit terms. In r²SCAN those are a mean of 0.36 eV (6%) off, and the differences between elements 0.51 eV (25%), of which 94% have the right sign. The three thresholds meet the marks that were set beforehand, but those differences miss theirs, of 20%, so a comparison between elemental solids is rough. Its bonds to other elements weren't checked.", "slab": "F₂H₂₆Si₆₀, over 125 Å². The slab was cut from the bulk crystal, with 5 atomic layers and an H-capped back. The lowest layer and its H are held. The modified layer is the lowest, in r²SCAN+rVV10 in our DFT code, of those that learned potentials proposed after 5,118 trial structures. A plasma leaves a layer that is less ordered, and often thicker. Its lattice is r²SCAN+rVV10's, from our DFT code. Its free atoms were relaxed in r²SCAN in VASP, to a largest force of 0.04 eV/Å.", "threshold_in_r²SCAN": {"eV": 4.32, "between_eV": [4.203, 4.434], "found": "as the middle of those two kicks, to within 2.7%", "the_H_leaves_just_above_it_as": "H", "ratio_to_the_frozen_removal_energy": 1.11}, "the_kicked_atoms": {"about": "In r²SCAN, before the kick. Bonds are judged by distance, up to 1.25 times the covalent radii's sum, but none is counted between a compound's cations, and only one for an H on a non-metal. Bader's charges scatter by about 0.1 e between like atoms, and divide a bond between the host's own atoms unreliably.", "kicked_mass_Da": 1.0, "depth_of_the_H_under_the_highest_atom_Å": 0.71, "bonds_to_the_rest_Å": {"H–Si": [1.47]}, "Bader_charges_e": {"the_kicked_H": -0.63, "mean_of_the_atoms_that_hold_it": {"Si": 2.1}}, "the_slab's_gap_on_these_k_points_eV": 2.13}, "frozen_removal_energy": {"about": "The energy to take the kicked atoms far away with every atom frozen, theirs and the slab's, as single points on the r²SCAN structure. The slab and the free atoms are each neutral, and each the lowest that a few starting spins led to. The other methods start from r²SCAN's electronic states, and only rVV10 has long-range dispersion. Nothing relaxes, so it's more than a desorption energy.", "eV": {"r²SCAN": 3.89, "r²SCAN+rVV10": 3.9, "PBEsol": 3.85, "RPBE": 3.68, "HSE06": 3.86}, "the_methods": "agree that it costs energy", "spread_eV": 0.22, "spread_%_of_r²SCAN's": 5.6, "moments_in_r²SCAN_μB": {"free H": 1, "the slab that is left": 1.0}}, "trials_in_r²SCAN": [{"kick_eV": 4.203, "outcome": "the H turned back", "after_fs": 36, "steps_calculated": 49, "highest_rise_Å": 2.71, "gained_by_changes_of_spin_state_eV": 0.01, "drift_of_the_total_energy_%_of_the_kick": -0.2}, {"kick_eV": 4.434, "outcome": "H leaves", "after_fs": 29, "steps_calculated": 49, "highest_rise_Å": 3.46, "kinetic_energy_along_the_normal_eV": 0.16, "binding_that_remains_eV": 0.04, "spare_eV": 0.13, "gained_by_changes_of_spin_state_eV": 0.02, "drift_of_the_total_energy_%_of_the_kick": -0.1}, {"kick_eV": 5.742, "outcome": "H leaves", "after_fs": 14, "steps_calculated": 42, "highest_rise_Å": 3.24, "kinetic_energy_along_the_normal_eV": 1.63, "binding_that_remains_eV": 0.04, "spare_eV": 1.59, "gained_by_changes_of_spin_state_eV": 0.01, "drift_of_the_total_energy_%_of_the_kick": 0.0}], "the_slowest_flight_that_left": {"about": "In r²SCAN, after the kick of 4.434 eV. The rise, the kinetic energy and the pull are along the normal, for the centre of mass of the kicked atoms with any ligands that hung on them, less any that have broken away. Their moment is that within the PAW spheres, which hold only part of it.", "columns": ["fs", "rise_Å", "kinetic_energy_eV", "the_cell's_potential_energy_eV", "pull_back_eV_per_Å", "moment_μB"], "rows": [[1.88, 0.54, 4.01, 0.42, 1.65, 0.0], [3.95, 1.07, 2.79, 1.55, 2.72, 0.0], [6.54, 1.58, 1.4, 2.78, 2.56, 0.0], [10.15, 2.06, 0.65, 3.43, 0.95, 0.31], [14.98, 2.52, 0.35, 3.72, 0.43, 0.35], [22.2, 3.03, 0.21, 3.94, 0.16, 0.37]], "hardest_pull_eV_per_Å": 2.77, "at_a_rise_of_Å": 1.24, "as_H_comes_clear": {"angle_from_the_normal_deg": 38, "kinetic_energy_of_its_sideways_motion_eV": 0.1, "kinetic_energy_of_the_slab_eV": 0.1, "largest_move_of_an_atom_of_the_slab_Å": 0.23}}, "least_energy_of_a_particle_that_could_give_the_kick": {"about": "By the kinematics of one elastic head-on collision, from the r²SCAN threshold. They hold only for one direct hit from behind the atom, as by an electron that has crossed a thin foil, and aren't thresholds for a plasma's ions.", "an_ion_eV": {"He": 6.72, "Ne": 23.8, "Ar": 45.0, "Kr": 91.9, "Xe": 143.0}, "an_electron_keV": 1.98}, "tests_of_the_method": {"The frozen removal energy in r²SCAN on a Γ-centred 3×3 mesh": {"eV": 3.89, "difference_eV": 0.0, "difference_%": 0.0}}, "structure": {"about": "In Å, with atoms counted from 0.", "cell": [[11.531, 0.0, 0.0], [0.0, 10.872, 0.0], [0.0, 0.0, 26.0]], "symbols": ["Si", "Si", "Si", "Si", "Si", "Si", "Si", "Si", "Si", "Si", "Si", "Si", "H", "H", "H", "H", "H", "H", "H", "H", "H", "H", "H", "H", "Si", "Si", "Si", "Si", "Si", "Si", "Si", "Si", "Si", "Si", "Si", "Si", "Si", "Si", "Si", "Si", "Si", "Si", "Si", "Si", "Si", "Si", "Si", "Si", "Si", "Si", "Si", "Si", "Si", "Si", "Si", "Si", "Si", "Si", "Si", "Si", "Si", "H", "H", "H", "H", "H", "H", "H", "Si", "Si", "Si", "Si", "Si", "Si", "Si", "Si", "Si", "Si", "Si", "H", "H", "F", "H", "H", "H", "H", "H", "F"], "positions": [[9.609, 4.077, 3.214], [9.609, 9.513, 3.214], [1.922, 4.077, 3.214], [1.922, 9.513, 3.214], [5.766, 4.077, 3.214], [5.766, 9.513, 3.214], [7.687, 0.0, 3.214], [7.687, 5.436, 3.214], [0.0, 0.0, 3.214], [0.0, 5.436, 3.214], [3.844, 0.0, 3.214], [3.844, 5.436, 3.214], [9.609, 3.203, 2.0], [9.609, 8.639, 2.0], [1.922, 3.203, 2.0], [1.922, 8.639, 2.0], [5.766, 3.203, 2.0], [5.766, 8.639, 2.0], [7.687, 0.874, 2.0], [7.687, 6.31, 2.0], [0.0, 0.874, 2.0], [0.0, 6.31, 2.0], [3.844, 0.874, 2.0], [3.844, 6.31, 2.0], [0.002, 6.791, 5.128], [0.001, 1.361, 5.124], [3.841, 6.79, 5.127], [3.84, 1.364, 5.123], [7.683, 6.793, 5.125], [7.691, 1.369, 5.119], [9.613, 2.721, 5.122], [9.608, 8.146, 5.121], [1.922, 2.723, 5.141], [1.922, 8.152, 5.128], [5.764, 2.721, 5.135], [5.762, 8.153, 5.122], [1.919, 9.512, 7.049], [1.92, 4.071, 7.082], [5.773, 9.541, 7.018], [5.763, 4.075, 7.067], [9.607, 9.5, 7.038], [9.608, 4.074, 7.043], [0.001, 5.432, 7.05], [-0.007, -0.009, 7.032], [3.843, 5.435, 7.053], [3.837, 0.01, 7.044], [7.684, 5.43, 7.042], [7.699, 0.007, 7.03], [3.842, 1.355, 8.978], [3.873, 6.87, 8.911], [7.675, 6.793, 8.952], [0.01, 6.786, 8.972], [1.919, 8.169, 8.981], [1.897, 2.683, 9.002], [5.792, 8.194, 8.924], [5.762, 2.714, 8.992], [9.612, 8.131, 8.954], [5.782, 9.508, 10.862], [9.608, 9.486, 10.861], [1.927, 9.54, 10.894], [3.869, 10.851, 10.874], [4.732, 4.376, 11.599], [2.951, 4.778, 11.139], [3.918, 11.738, 12.073], [-1.918, 8.619, 12.075], [1.919, 8.66, 12.099], [3.969, 6.063, 10.154], [5.768, 8.605, 12.05], [7.681, 1.344, 8.962], [-0.027, 1.338, 8.954], [9.592, 2.716, 8.962], [5.992, 3.847, 11.041], [9.565, 4.101, 10.856], [1.74, 3.949, 10.981], [1.638, 2.932, 13.102], [7.704, 10.84, 10.871], [7.669, 5.45, 10.869], [-0.021, 10.843, 10.858], [-0.057, 5.423, 10.881], [7.74, 0.812, 12.098], [1.972, 1.513, 13.305], [2.637, 3.789, 14.014], [-0.048, 6.281, 12.101], [6.493, 2.832, 12.008], [-1.99, 3.232, 12.065], [7.702, 6.315, 12.083], [-0.087, 11.731, 12.056], [0.179, 3.145, 13.724]], "held_atoms": [0, 1, 2, 3, 4, 5, 6, 7, 8, 9, 10, 11, 12, 13, 14, 15, 16, 17, 18, 19, 20, 21, 22, 23], "kicked_atoms": [80], "direction_of_the_kick": [0, 0, 1], "moves_of_over_0.2_Å_by_the_end_of_the_trial_at_4.434_eV": {"Si 74": [0.02, -0.12, 0.2], "H 80": [-0.46, 1.24, 3.46]}}, "run_times": ["r²SCAN relaxation in VASP (88 atoms): 375 s on 32 vCPUs (Intel Xeon).", "single point in VASP (r²SCAN), 6 runs (87 to 88 atoms): 98 to 491 s each on 32 vCPUs (AMD EPYC).", "single points of a free atom or molecule in VASP, in several spin states (r²SCAN) (1 atoms): 19 s on 16 vCPUs (Intel Xeon).", "a leg of a r²SCAN trajectory in VASP, 3 runs (88 atoms): 2,271 to 4,958 s each on 32 vCPUs (AMD EPYC, Intel Xeon).", "single points in VASP (r²SCAN, r²SCAN+rVV10, PBEsol, RPBE), 2 runs (87 to 88 atoms): 208 to 434 s each on 32 vCPUs (AMD EPYC).", "single points of a free atom or molecule in VASP, in several spin states (r²SCAN, r²SCAN+rVV10, PBEsol, RPBE) (1 atoms): 44 s on 16 vCPUs (Intel Xeon).", "r²SCAN single point in VASP, with Bader's charges by critic2 (88 atoms): 132 s on 32 vCPUs (AMD EPYC).", "single points in VASP (r²SCAN, HSE06), 2 runs (87 to 88 atoms): 731 to 2,101 s each on 32 vCPUs (Intel Xeon).", "single points of a free atom or molecule in VASP, in several spin states (r²SCAN, HSE06) (1 atoms): 64 s on 16 vCPUs (AMD EPYC)."]}